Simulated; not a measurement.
{"formula": "Nb2Co2AlSb", "space_group": "I-42d", "property": "large polarons", "method": {"name": "r²SCAN, by Fröhlich's model and Feynman's solution of it, from the band masses, the Born charges and the vibrations at Γ", "program": "dft", "known_error": "In our tests on six simple semiconductors and halides, the electrons' coupling lay within 20% of the value that follows from measurements in five (listed by Devreese, arXiv:cond-mat/0004497) and was half of it in CuCl (whose measured phonon we took from memory), and holes, edges of d or f bands and compounds of Pb, Bi or Po weren't tested."}, "notes": ["Spin–orbit coupling is left out. Where an edge is made of the levels of Sb, other than s levels, it can change that carrier's mass severalfold, and the other values change with the mass.", "Masses are in electron masses, at the polar phonons' energy from each band edge, and α is the Fröhlich coupling. The model leaves out short-range forces, which can trap a carrier whatever its α.", "Here k is in the reciprocal vectors of the cell that is given.", "The remaining notes are on the crystal's structure and ground state.", "r²SCAN puts the magnetic metals Cr, Fe and Co too low in energy beside many of their compounds, so one that has been made can seem unstable, most of all where that element is among its competing phases.", "In an intermetallic compound, boride, carbide or silicide of a transition metal, the gap in r²SCAN can be too wide as well as too narrow."], "caution": "Some of these results are doubtful; see the notes after them.", "values": {"electron_frohlich_coupling": null, "electron_polaron_binding_meV": null, "electron_polaron_mass_m_e": null, "hole_frohlich_coupling": 0.233, "hole_polaron_binding_meV": 9.4, "hole_polaron_mass_m_e": 0.62, "mean_longitudinal_polar_phonon_meV": 40}, "structure": {"cell": {"a": 5.827, "c": 11.654}, "sites": [["Nb", "8c", 0, 0, 0.2434], ["Co", "8d", 0.2448, 0.25, 0.125], ["Al", "4a", 0, 0, 0], ["Sb", "4b", 0, 0, 0.5]], "relaxed_in": "r²SCAN", "starting_structure": "a calculated one from the Open Quantum Materials Database"}, "ground_state": {"method": "r²SCAN", "program": "dft", "energy_above_hull_meV_per_atom": 40, "magnetic_order": "none"}, "notes_on_the_results": {"notes": ["ε∞ is 22.19 and ε₀ is 34.4, and 1/ε∞ − 1/ε₀, as a mean over directions, is 0.0160. The longitudinal polar modes that screen most lie at about 41 meV.", "Electrons, at the zone-boundary point k = (0, 0, 1): the conductivity mass is 0.37, and α uses ⟨√m⟩² = 0.34, over 2 bands. Summed over the polar modes, α is 0.17, and with a mean phonon of 40 meV the length √(ħ/2mω) is 16.7 Å. The polaron is bound by 6.9 meV, and its mass is 0.38. By direction and band, the masses run from about 0.10 to 0.81 or more, so one mass stands for them only roughly. None of these numbers for the electrons counts as a value, since in r²SCAN another valley at Γ, or a flat stretch of the band, lies within 0.05 eV of their edge, and the model leaves that out.", "Holes, at Γ: the conductivity mass is 0.59, and α uses ⟨√m⟩² = 0.63, over 2 bands. Summed over the polar modes, α is 0.23, and with a mean phonon of 40 meV the length √(ħ/2mω) is 12.3 Å. The polaron is bound by 9.4 meV, and its mass is 0.62. With the band's anisotropy, the coupling is taken to add to the polaron's mass as α = 0.26 would in a round band. By direction and band, the masses run from about 0.31 to 1.6 or more, so one mass stands for them only roughly.", "With so narrow a calculated gap, ε∞ and a light band's mass can be far off, and the polarons' values with them."]}, "run_times": {"this_property": ["r²SCAN DFPT Γ-point phonons, permittivity and Born charges with their ground state (12 atoms, 147 k-points, further k-points of its own for the field's response): 51 s on 16 vCPUs (AMD EPYC).", "r²SCAN single point with band energies, 4 runs (12 atoms, 147 k-points): from 7 s (bands at 3 k-points) to 12 s (bands at 49 k-points) on 4 vCPUs (AMD EPYC), summing to 38 s.", "Together these used 16 vCPU-minutes."]}}